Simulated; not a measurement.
{"formula": "Cu2TaS4", "space_group": "P-42m", "property": "electric field gradients and quadrupole couplings", "method": {"name": "r²SCAN+rVV10", "program": "dft", "known_error": "In our tests on 74 crystals, none a known magnet or with a U, 83 quadrupole couplings lay typically 10% from the measured ones, but small ones can be far off, and in four salts with nearly degenerate d orbitals Fe's Mössbauer splittings were mostly 1.6 to 3 times too large."}, "notes": ["The gradients are for atoms at rest. Vzz is the tensor's principal value of largest size. A coupling is the size of eQVzz/h, for the isotope's tabulated quadrupole moment Q (Stone, IAEA, INDC(NDS)-0833, 2021).", "Spin–orbit coupling is left out, which can move the gradients at and beside Ta. In our tests it moved some heavy elements' by next to nothing, and Bi's in Bi₂Se₃ by over half.", "The gradients are those of the magnetic state, whose order, uneven filling of the orbitals or slight distortion can give a site a gradient or an asymmetry that the structure's symmetry forbids. Where it makes a site's atoms differ, the largest is given. An NQR line leaves out the hyperfine field of that order, which would split it."], "caution": "Some of these results are doubtful; see the notes after them.", "values": {"sites": {"Cu": {"Vzz_1e21_V_per_m2": 1.42, "asymmetry": 0.88, "Vzz_axis": "at right angles to c", "isotope": "63Cu", "quadrupole_coupling_size_MHz": 7.56, "highest_NQR_line_MHz": 4.24}, "Ta": {"Vzz_1e21_V_per_m2": 22.6, "asymmetry": 0.0, "isotope": "181Ta", "quadrupole_coupling_size_MHz": 1732, "highest_NQR_line_MHz": 371}, "S": {"Vzz_1e21_V_per_m2": -5.59, "asymmetry": 0.49, "isotope": "33S", "quadrupole_coupling_size_MHz": 9.37, "highest_NQR_line_MHz": 4.87}}}, "structure": {"cell": {"a": 5.574, "c": 4.801}, "sites": [["Cu", "2e", 0.5, 0, 0], ["Ta", "1a", 0, 0, 0], ["S", "4n", 0.2484, 0.2484, 0.2487]], "relaxed_in": "r²SCAN+rVV10", "starting_structure": "a calculated one from the Alexandria database"}, "ground_state": {"method": "r²SCAN+rVV10", "program": "dft", "energy_above_hull_meV_per_atom": 108, "magnetic_order": "ferromagnetic", "kind_of_order_is_decided_in_this_method": false}, "notes_on_the_results": {"notes": ["By Löwdin's projections, Cu's d orbitals hold 9.64 electrons, and dxy + dx²−y² − (dxz + dyz)/2 − dz² is +0.05, with z along the axis of Vzz. These counts move charge from anions to cations, so they compare only between sites with like neighbours, and to about 0.03 electron. A positive imbalance makes Vzz more positive, but uneven p orbitals, which aren't counted, often outweigh it.", "At Ta and S, a coarser mesh of k-points may change the gradient by up to a quarter, or by 0.04 × 10²¹ V/m² where it is small.", "Where the asymmetry is near 1, Vzz's sign and axis say little.", "The remaining notes are on the crystal's structure and ground state.", "The magnetic order is undecided, since a rougher run with opposed spins, which are slight within the atomic spheres, ended near or below parallel spins and wasn't followed up. DFT often gives a metal weak moments that the real one lacks, so this one's may not be real."]}, "run_times": {"this_property": ["r²SCAN+rVV10 single point with electric field gradients, 2 runs (7 atoms, spin-polarised): 28 s (1,152 k-points) and 45 s (2,662 k-points) on 16 vCPUs (AMD EPYC).", "r²SCAN+rVV10 single point (7 atoms, 588 k-points, spin-polarised): 17 s on 16 vCPUs (AMD EPYC).", "Together these used 24 vCPU-minutes."]}}